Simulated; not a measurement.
{"formula": "MnPS4", "space_group": "C2/m", "property": "lattice thermal conductivity", "of": {"temperature_K": 600}, "method": {"name": "the phonons' Boltzmann equation with three-phonon, four-phonon and isotope scattering but none by electrons or spins, and wave-like tunnelling between branches, on forces from r²SCAN+rVV10", "program": "The DFT code, phono3py 4.13 and FourPhonon 1.3, with our own scripts for the force constants", "known_error": "In our test on six metals, against the lattice's part in published calculations that have the electrons' scattering, three came within 15% and three were about 2 to 4 times too high, and four carbides and nitrides that we checked for their high values were 4 to 9 times too high."}, "notes": ["The crystal is taken as perfectly ordered, and any mixing of its elements on one kind of site, as in a solid solution, would usually lower the conductivity, and greatly if their masses differ widely.", "The conductivity is a mean over directions, for the perfect lattice as it is at 0 K, whether or not that survives to this temperature.", "The force constants were fitted to the forces in 110 randomly displaced supercells, without the long-range forces of Born charges, which need a gap.", "Across weak bonds the value is the least sure: in three layered crystals, other random supercells moved it by 11 to 24%, and the ratio of the best direction to the worst by up to 37%.", "The forces are those of the antiferromagnetic state that was calculated, at 0 K. Heat that the spins carry is left out, and so is their scattering of phonons. That scattering would lower the lattice's part, above all where the spins are disordered.", "The strongest bonds set the cubic forces' share, which says little of a loosely held atom.", "The carriers' medians are weighted by the heat that each mode carries, and that of the free path needn't be the product of the other two. These medians follow whichever modes still carry the heat, so more scattering can raise them.", "The carriers' speed along a direction is only its part that way, and the figures that name no direction are of the mean.", "Branches are counted from the lowest at each wavevector.", "The phonons' mesh has 2,090 wavevectors, and a listed mode's share of the heat is that of all its equivalent wavevectors together. The modes nearest Γ also stand for the longer waves that the mesh misses, so their shares, and those of the lowest frequencies, depend on the mesh.", "Tunnelling between branches is in the conductivity, and is left out of the shares of the heat and of the medians.", "An element's sites are numbered in the order in which the structure lists them.", "The heat capacity and the diffusivity too are the vibrations' alone.", "The supercells' electrons are smeared by 0.2 eV, which weakens any anomaly that comes from the Fermi surface.", "Wavevectors q are in the reciprocal axes of the conventional cell.", "The remaining notes are on the crystal's structure and ground state.", "Without a U, r²SCAN+rVV10 can turn an insulating sulfide or selenide with moments into a metal, as r²SCAN did GaV₄S₈ in our tests, though most such metals had no gap in HSE06 either.", "r²SCAN+rVV10 can give a metal moments that are too large, or that the real one lacks, and can choose the wrong order."], "structure": {"cell": {"a": 12.614, "b": 3.287, "c": 5.768, "beta": 116.07}, "sites": [["Mn", "2a", 0, 0, 0], ["P", "2d", 0, 0.5, 0.5], ["S", "4i", 0.1142, 0, 0.7813], ["S", "4i", 0.3881, 0, 0.7165]], "relaxed_in": "r²SCAN+rVV10", "starting_structure": "a calculated one from the Alexandria database"}, "values": {"conductivity_W_per_m_K": 9.4, "conductivity_by_axis_W_per_m_K": {"a": 4.0, "b": 11, "c": 16}, "principal_conductivities_W_per_m_K": [1.1, 11, 16], "isotopically_pure_conductivity_W_per_m_K": 9.4, "conductivity_in_100_nm_grains_W_per_m_K": 7.1, "conductivity_by_axis_within_one_100_nm_grain_W_per_m_K": {"a": 2.8, "b": 9.1, "c": 12}, "frequency_below_which_heat_is_carried_in_100_nm_grains_cm-1": {"50%": 108, "90%": 239}, "percent_of_heat_by_the_lowest_three_branches_in_100_nm_grains": 74, "lattice_thermal_diffusivity_mm2_per_s": 4.2, "isochoric_heat_capacity_MJ_per_m3_K": 2.23, "heat_carriers": {"median_free_path_nm": 22, "median_speed_km_per_s": 3.9, "median_lifetime_ps": 4.8, "percent_of_heat_capacity_that_carries_half_the_heat": 3.0}, "heat_carriers_along_the_best_direction": {"median_speed_km_per_s": 3.7, "median_lifetime_ps": 5.3, "percent_of_heat_capacity_that_carries_half_the_heat": 1.6}, "heat_carriers_along_the_worst_direction": {"median_speed_km_per_s": 1.7, "median_lifetime_ps": 31, "percent_of_heat_capacity_that_carries_half_the_heat": 0.08}, "frequency_below_which_heat_is_carried_cm-1": {"50%": 92, "90%": 213}, "percent_of_heat_by_frequency_cm-1": {"0 to 50": 21, "50 to 100": 34, "100 to 150": 23, "150 to 200": 11, "200 to 250": 4, "250 to 300": 3, "over 300": 4}, "percent_of_heat_by_branch": {"1": 24, "2": 23, "3": 31, "4": 6, "5": 6, "6": 2, "7 to 18": 7}, "modes_that_carry_the_most_heat": [{"branch": 3, "at": "q = (0, 0, 1/11)", "equivalent_wavevectors": 2, "frequency_cm-1": 42, "speed_km_per_s": 7.9, "lifetime_ps": 31, "percent_of_heat": 1.5}, {"branch": 3, "at": "q = (1/5, 0, −1/11)", "equivalent_wavevectors": 2, "frequency_cm-1": 43, "speed_km_per_s": 7.9, "lifetime_ps": 27, "percent_of_heat": 1.3}, {"branch": 2, "at": "q = (1/5, 1/19, 0)", "equivalent_wavevectors": 4, "frequency_cm-1": 29, "speed_km_per_s": 4.9, "lifetime_ps": 34, "percent_of_heat": 1.1}, {"branch": 3, "at": "q = (1/5, 0, 0)", "equivalent_wavevectors": 2, "frequency_cm-1": 19, "speed_km_per_s": 3.1, "lifetime_ps": 110, "percent_of_heat": 0.8}, {"branch": 3, "at": "q = (1/5, 1/19, −1/11)", "equivalent_wavevectors": 4, "frequency_cm-1": 58, "speed_km_per_s": 7.6, "lifetime_ps": 10, "percent_of_heat": 0.8}, {"branch": 3, "at": "q = (0, 1/19, 1/11)", "equivalent_wavevectors": 4, "frequency_cm-1": 58, "speed_km_per_s": 7.6, "lifetime_ps": 9.6, "percent_of_heat": 0.7}, {"branch": 2, "at": "q = (1/5, 0, −1/11)", "equivalent_wavevectors": 2, "frequency_cm-1": 26, "speed_km_per_s": 4.8, "lifetime_ps": 32, "percent_of_heat": 0.6}, {"branch": 3, "at": "q = (1/5, 1/19, 0)", "equivalent_wavevectors": 4, "frequency_cm-1": 40, "speed_km_per_s": 6.6, "lifetime_ps": 10, "percent_of_heat": 0.6}], "heat_capacity_weighted_anharmonic_linewidth_percent_of_frequency": 2.9, "cubic_forces_at_classical_thermal_displacements_percent_of_harmonic": 22, "four_phonon_percent_of_heat_carrying_phonons_scattering": 11, "tunnelling_percent_of_conductivity": 3}, "ground_state": {"method": "r²SCAN+rVV10", "program": "dft", "energy_above_hull_meV_per_atom": 85, "magnetic_order": "antiferromagnetic"}, "notes_on_the_results": {"notes": ["The direction of the lowest principal value lies along the normal to b and c.", "In r²SCAN+rVV10 the crystal has no gap, or one of under 0.1 eV. Heat that electrons carry, which is most of a good metal's, is left out, and so is their scattering of phonons. In our test, InAs, InSb and black phosphorus, whose calculated gaps are under 0.1 eV, came within 13% of their measured conductivities. Cu, TiC and θ-TaN came within 15% of the lattice's part in published calculations that have that scattering, but W was 4 times as high. Al was about 2 to 3.5 times as high as published even without it. TiN, HfN, TaC and NbC, which were checked for their high values, were 4 to 9 times as high as published lattice parts.", "The conductivity would be 17% higher without four-phonon scattering, and 5% lower in the relaxation-time approximation.", "Our own correction for the longest sound waves, which phono3py's mesh samples poorly, gives 5% of the conductivity.", "The grains' walls are taken to scatter every phonon. The conductivity in grains includes 0.30 W/(m K) of tunnelling, which was calculated again with the walls' scattering added to the modes' widths. The values by axis within one grain include tunnelling.", "Tunnelling isn't calculated again for the mean values without four-phonon scattering and with one isotope of each element, but is held at 0.30 W/(m K).", "By the fitted force constants, the lowest optical mode at Γ is 170 cm⁻¹, with 51% of its kinetic energy on S (30% on S1 and 21% on S2), 29% on Mn and 20% on P; and the lowest mode of the waves that double the cell, at the zone-boundary point q = (1, 0, 0), is 32 cm⁻¹, moving the atoms mostly along b, with 57% of its kinetic energy on S (29% on S2 and 28% on S1), 26% on Mn and 17% on P. Under 40 cm⁻¹ the fit can be off by tens of cm⁻¹, and can hide a weak instability. A mode can be low because its atoms are heavy, so these shares needn't show which atom is held most loosely.", "A separate calculation of its harmonic spectrum, by frozen waves, found no imaginary mode at its own wavevectors.", "The remaining notes are on the crystal's structure and ground state.", "Another structure of this formula, one built by analogy in space group C2/m too but 16% larger in volume, lies 67 meV per atom below the crystal."]}, "run_times": {"this_property": ["Drawing of randomly displaced supercells: 2 s on 4 vCPUs (Intel Xeon).", "r²SCAN+rVV10 single point, 122 runs (spin-polarised): from 26 s (48 atoms, 16 k-points) to 73 s (60 atoms, 3×3×3 k-mesh) on 16 vCPUs (AMD EPYC), summing to 93 min.", "phono3py and FourPhonon, phonon Boltzmann transport with three-phonon scattering and randomly sampled four-phonon processes, after a fit of force constants to given forces (6 atoms, 2,090 three-phonon q-points): 4.1 min on 16 vCPUs (Intel Xeon).", "Together these used 26 vCPU-hours."]}}